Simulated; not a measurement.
{"title": "A matched pair for the selective deposition of HfO₂: HfCpCl₃, with no inhibitor, on oxidised TiN and on SiO₂", "precursor": "HfCpCl₃ [trichloro(cyclopentadienyl)hafnium]", "series": ["Selective deposition: HfCpCl₃ [trichloro(cyclopentadienyl)hafnium], with no inhibitor, on two surfaces. The first is each member in turn, and the second is amorphous SiO₂ with 4.1 OH per nm²", "Selective deposition: each precursor, with no inhibitor, on two surfaces. The first is TiN(111), with a full layer of O in the places of the next N, and H on one O in three, and the second is amorphous SiO₂ with 4.1 OH per nm²"], "method": "Plane-wave PAW DFT, on periodic slabs. Learned potentials quenched any glass and proposed the poses and paths, and r²SCAN+rVV10 refined the lowest, so it gives the structures, bond lengths and charges. The other functionals' energies are single points on those structures, with hybrids only where the slab has a gap. A lower pose or path may exist, and only a few sorts of first reaction were searched.", "known_errors": "Such calculations failed our test of whether they predict a measured selectivity. A kinetic rule, which we fixed beforehand, turned their energies into a call of growth on one surface, on the other, or with no selectivity. It was right for 22 of 50 published cases (44%), where always saying “no selectivity” is right for 25. Of the 25 selective cases it got 6 and had 3 backwards, and it called 9 of the other 25 selective. Where all the functionals agreed it was right for 19 of 38. On 24 further cases it got 11, as does that same guess. This tests the slabs, the energies and that rule together, and says nothing of any one energy's accuracy. The simpler comparisons of rates that are given here weren't tested themselves, and neither they nor the methods' agreement should be read as a forecast of whether or where a film grows. Each surface is one small, ideal patch, which is taken to stay as it is. A rate is that of the most reactive site that was found, however scarce, so a face with few such sites can seem as reactive as one with many. Steps, grain boundaries, dirt, later reactions, the precursor's decomposition in the gas and the growth of nuclei are left out, so a ratio of first steps' rates isn't a film's selectivity. This method's transition states missed our check against measurements: r²SCAN+rVV10 put 18 of 19, mostly of small molecules on silicon and metals, lower against the gas than experiments do, and was off by 0.38 eV on average (76% of their mean size, or 3.7 decades in a rate at 250 °C), and rev-vdW-DF2 by 0.30 eV (59%). A second check judged r²SCAN+rVV10's mean errors by pass marks that we fixed beforehand. Its measurements are mostly of small molecules, and its desorptions mostly of weakly bound ones, near 200 K. The 55 free-energy barriers to desorption from metals were 22% off, mostly too high, which passes, but is no better than guessing one value for all (rev-vdW-DF2 was 30% off, mostly too low, and misses). Without Au and Ag r²SCAN+rVV10's error is 32%, which would miss. The 31 on bare oxides and graphite were 18% off, which passes (rev-vdW-DF2 was 29% off, and misses). The 20 prefactors of desorption were 1.5 decades off, mostly too high, which only just passes, but is no better than guessing one value for all. The 16 free-energy barriers to a first reaction on metals were 26% off, mostly too low, which misses (rev-vdW-DF2 was 26% off, mostly too low, and misses). The 14 free-energy barriers to a layer's decomposition on metals were 51% off, mostly too high, which misses, and is no better than guessing one value for all (rev-vdW-DF2 was 50% off, and misses). The worst was four times too high, in a perfect layer that left its fragments no free site, and 3 more layers gave no value. The 10 chances that a precursor reacts at a collision were 4.2 decades off, too high in 8, which misses, and is no better than guessing one value for all (rev-vdW-DF2 was 4.0 decades off, too high in 8, and misses). About half of those references are our estimates from the dose that saturates a face, whereas the calculation is for its best site. The 12 chances that H₂ or CH₄ reacts at a collision with a metal were 1.6 decades off, too high in 12, which passes (rev-vdW-DF2 was 1.0 decades off, too high in 10, and passes). The 43 full layers' densities were 27% off, which misses. On metals the outcome was right for 42 of 43 molecules that react on heating, and 18 of 27 that leave whole, which misses. Another 5 of its slowest cases hadn't ended. No rate was checked for a precursor of Mo, Ru or Hf, on a native oxide, or for any precursor on a layer. Our oxidised TiN ends in a closed, ordered layer, in which each O is bonded to three Ti, with no terminal OH or open Ti. In r²SCAN+rVV10 at 250 °C, eight inhibitors reacted 3 to 26 decades more slowly on it than on our amorphous TiO₂, so a real, disordered oxide on TiN may be far more reactive. The SiO₂ slab isn't in its lowest form. The values here count from the slab as it was prepared, unless they say otherwise.", "definitions": "Energies are electronic ones, in eV, with no zero-point term. A binding energy, a top and a reaction energy count from the surface and the molecule apart, and are negative where they lie lower. A reaction's top is its highest saddle, or what stands in for one, and its products may lie higher still. Its barrier is that top above the whole molecule's bound state, as it's given. No barrier was searched between that state and the gas or a path's start, so the desorption barrier is taken as the binding's size. A reaction's values are those of the site where its path was followed, and its product may lie lower at another. A table of the fastest reaction's rates takes each method's own fastest at each temperature. A star marks what is bound to the surface, and ·H a molecule or ligand that has taken up a hydrogen.", "rates": {"about": "Rates are by transition-state theory, from each named method's energies on r²SCAN+rVV10's structures, with a value for each temperature. The spread is the range of the methods' logarithms. rev-vdW-DF2 and optB88-vdW are close kin, so their agreement shows little. Gases are ideal, with their translation, rigid rotation, symmetry number and spin. Calculated vibrations are r²SCAN+rVV10's harmonic ones, of the whole molecule and of the surface's light atoms that it engages. A small imaginary one counts as real, and any under 50 cm⁻¹ is raised to that. Estimated vibrations come from a rule of ours, which turns a gas's rigid motions into soft vibrations and is fitted to calculated ones, so their prefactors are only typical ones. On 919 calculated states, most of them outside that fit, it misses the free energy's thermal part by 12% on average (about 13-fold in a rate at 280 °C), and by far more with bulky ligands, so it's shifted to match a like calculated state where there is one. Every site is taken to cover 0.2 nm², to match the calculated one, to ignore its neighbours and to trap each molecule that strikes it while it's empty. Desorption follows from that by detailed balance. “At once” marks a constant over kT/h, about 10¹³ s⁻¹, where this theory fails and no spread is given. A reaction's rate is how fast an unreacted site is converted for good, if that were its only reaction. A product can fall back until its by-product leaves, or until a further step uses it up, which is assumed to take a second. Only the time that a site spends unreacted is counted, so a rate can exceed that step's. The rate includes the wait for a molecule, so it can't exceed the collisions, and methods that all reach that limit may still differ on the barrier. Tunnelling, other conformers and a weakly bound molecule's free gliding are left out, so the spread isn't the whole error. These are single steps on an ideal face, and not rates of growth.", "celsius": [150, 250, 350], "pressures_Pa": {"precursor": 10}}, "surfaces": {"oxidised TiN": {"is": "TiN(111), with a full layer of O in the places of the next N, and H on one O in three", "note": "The full, ordered layer is an idealised ending.", "work_function_eV": {"r²SCAN+rVV10": 3.53}}, "SiO₂": {"is": "amorphous SiO₂ with 4.1 OH per nm²", "note": "This is one patch of 1.5 nm² of one glass, whose sites differ from each other and from other patches'. It has strained small rings, and hollows about 5 Å deep.", "slab's_band_edges_from_the_vacuum_eV": {"r²SCAN+rVV10": {"highest_filled": -8.15, "lowest_empty": -1.93}, "HSE06-D3(BJ)": {"highest_filled": -9.09, "lowest_empty": -1.75}}}}, "precursor_on_the_clean_surfaces": {"oxidised TiN": {"cell": "0.93 nm², 112 atoms before the gas, 3×3 k-points and 540 eV", "whole_molecule": {"held_by": "2 hydrogen bonds between its Cl and the face's H", "shortest_distances_Å": {"its Cl to the face's H": 2.24}, "bader_charge_of_the_bound_molecule_e": 0.04, "binding_energy_eV": {"r²SCAN+rVV10": -0.92, "rev-vdW-DF2": -0.82, "optB88-vdW": -1.01, "spread": "0.19 eV (21%)"}, "vibrations": "calculated", "desorption": {"log10_prefactor_per_second_at_250_C": 17.8, "log10_rate_constant_per_second": {"r²SCAN+rVV10": [8.1, 10.0, 11.2], "rev-vdW-DF2": [9.4, 11.0, 12.1], "optB88-vdW": [7.0, 9.1, 10.5], "spread": [2.4, 1.9, 1.6]}}}, "fastest_reaction_by_r²SCAN+rVV10_at_250_C": {"equation": "O–H* + HfCpCl₃ → O–Hf(C₅H₅)Cl₂* + HCl", "doubts": ["Some of these results are doubtful; see the notes after them."], "sort": "exchange of its Cl with the face's O–H", "lengths_at_its_top_Å": {"O–H, parting": 1.25, "H–Cl, forming": 1.49, "Hf–O, forming": 3.86}, "barrier_eV": {"r²SCAN+rVV10": 0.84, "rev-vdW-DF2": 0.87, "optB88-vdW": 0.82, "spread": "0.05 eV (6%)"}, "top_eV": {"r²SCAN+rVV10": -0.09, "rev-vdW-DF2": 0.06, "optB88-vdW": -0.19, "spread": "0.25 eV"}, "reaction_energy_with_the_by_product_in_the_gas_eV": {"r²SCAN+rVV10": -0.79, "rev-vdW-DF2": -0.66, "optB88-vdW": -0.86, "spread": "0.20 eV (25%)"}, "desorption_barrier_of_the_by_product_eV": {"r²SCAN+rVV10": 0.63, "rev-vdW-DF2": 0.6, "optB88-vdW": 0.66, "spread": "0.06 eV (10%)"}, "vibrations": "calculated", "log10_prefactor_per_second_at_250_C": 11.8, "notes_on_the_results": {"doubts": ["Another proposed path, which might be lower, came to nothing in DFT."]}}, "log10_rate_of_the_fastest_reaction_per_site_per_second": {"r²SCAN+rVV10": [-0.5, -0.8, -1.0], "rev-vdW-DF2": [-2.2, -2.2, -2.2], "optB88-vdW": [0.8, 0.2, -0.2], "spread": [3.0, 2.4, 2.0]}, "other_reactions": [{"equation": "O–H* + HfCpCl₃ → O–HfCl₃* + CpH", "r²SCAN+rVV10": {"top_eV": 0.14, "reaction_energy_with_the_by_product_in_the_gas_eV": -1.06, "the_same_with_the_product_settled_to_a_lower_form_which_the_rates_do_not_use_eV": -1.19}}]}, "SiO₂": {"cell": "1.45 nm², 101 atoms before the gas, 1×1 k-points and 540 eV", "whole_molecule": {"held_by": "2 bonds between its Hf and the face's O and 3 hydrogen bonds between its Cl and the face's H", "shortest_distances_Å": {"its Hf to the face's O": 2.35, "its Cl to the face's H": 2.23}, "its_most_stretched_bond": "Hf–Cl, by 6%", "bader_charge_of_the_bound_molecule_e": -0.01, "binding_energy_eV": {"r²SCAN+rVV10": -1.14, "rev-vdW-DF2": -0.85, "optB88-vdW": -1.12, "HSE06-D3(BJ)": -1.18, "ωB97M-V": -1.29, "spread": "0.44 eV (39%)"}, "vibrations": "calculated", "desorption": {"log10_prefactor_per_second_at_250_C": 19.0, "log10_rate_constant_per_second": {"r²SCAN+rVV10": [6.9, 9.2, 10.8], "rev-vdW-DF2": [10.3, 12.0, "at once"], "optB88-vdW": [7.1, 9.4, 10.9], "HSE06-D3(BJ)": [6.4, 8.8, 10.5], "ωB97M-V": [5.1, 7.8, 9.6], "spread": [5.2, 4.2, null]}}}, "fastest_reaction_by_r²SCAN+rVV10_at_250_C": {"equation": "O–H* + HfCpCl₃ → O–Hf(C₅H₅)Cl₂* + HCl", "doubts": ["Some of these results are doubtful; see the notes after them."], "sort": "exchange of its Cl with the face's O–H", "lengths_at_its_top_Å": {"O–H, parting": 1.41, "H–Cl, forming": 1.41, "Hf–O, forming": 2.04}, "barrier_eV": {"r²SCAN+rVV10": 0.72, "rev-vdW-DF2": 0.53, "optB88-vdW": 0.58, "HSE06-D3(BJ)": 0.67, "ωB97M-V": 0.94, "spread": "0.41 eV (57%)"}, "top_eV": {"r²SCAN+rVV10": -0.41, "rev-vdW-DF2": -0.32, "optB88-vdW": -0.54, "HSE06-D3(BJ)": -0.5, "ωB97M-V": -0.35, "spread": "0.22 eV (54%)"}, "reaction_energy_with_the_by_product_in_the_gas_eV": {"r²SCAN+rVV10": -0.43, "rev-vdW-DF2": -0.41, "optB88-vdW": -0.58, "HSE06-D3(BJ)": -0.58, "ωB97M-V": -0.48, "spread": "0.17 eV (40%)"}, "desorption_barrier_of_the_by_product_eV": {"r²SCAN+rVV10": 0.35, "rev-vdW-DF2": 0.31, "optB88-vdW": 0.39, "HSE06-D3(BJ)": 0.37, "ωB97M-V": 0.34, "spread": "0.08 eV (23%)"}, "vibrations": "calculated", "log10_prefactor_per_second_at_250_C": 12.6, "notes_on_the_results": {"doubts": ["Another proposed path, which might be lower, came to nothing in DFT.", "A path with a saddle 0.38 eV lower was passed over, for its poorer product or its other stages."]}}, "log10_rate_of_the_fastest_reaction_per_site_per_second": {"r²SCAN+rVV10": [2.9, 1.9, 1.2], "rev-vdW-DF2": [1.9, 1.0, 0.5], "optB88-vdW": [4.0, 3.1, 2.3], "HSE06-D3(BJ)": [3.8, 2.7, 1.9], "ωB97M-V": [2.1, 1.3, 0.7], "spread": [2.1, 2.1, 1.8]}, "other_reactions": [{"equation": "O–H* + HfCpCl₃ → O–HfCl₃* + CpH", "r²SCAN+rVV10": {"top_eV": -0.02, "reaction_energy_with_the_by_product_in_the_gas_eV": -0.46}, "notes_on_the_results": {"doubts": ["A neighbouring proton served, and at the path's end its group hasn't got the reacting group's own in return."]}}]}}, "comparison": {"about": "These are calculated steps on ideal slabs, and no forecast of whether or where a film grows, even where the methods agree. A rule that we built on such steps called 22 of 50 published cases of selective deposition rightly (44%), where always saying “no selectivity” gets 25. What follows comes from the same states as the rates above. The precursor's uptake is how often an empty site gains it for at least a second. Where the bound molecule stays that long, every collision is assumed to count, less any that a calculated saddle before that state turns back. Otherwise it's the collisions times the chance of its likeliest reaction that leaves its central atom there. It has a range where a product can fall back or carry that atom off, or where the whole molecule, if it ignored its neighbours, would fill most sites but leaves within a second, as the further step that uses that state up takes a second or no time. Where r²SCAN+rVV10 has a by-product leave within that second, its calculated exit is the further step, and gives no range.", "log10_of_the_precursor's_uptake_on_oxidised TiN_over_that_on_SiO₂": {"r²SCAN+rVV10": [-3.4, -2.7, -2.2], "rev-vdW-DF2": [-4.1, -3.2, -2.6], "optB88-vdW": [-3.2, -2.9, -2.4], "spread": [0.9, 0.5, 0.4]}, "at_250_C": "By r²SCAN+rVV10, on oxidised TiN the precursor is taken up by reacting (O–H* + HfCpCl₃ → O–Hf(C₅H₅)Cl₂* + HCl), at about 10^-1 s⁻¹. On oxidised TiN that reaction may have an easier way than the one that is given, so the rate may be too low. On SiO₂ the precursor is taken up by reacting (O–H* + HfCpCl₃ → O–Hf(C₅H₅)Cl₂* + HCl), at about 10^2 s⁻¹. On SiO₂ that reaction may have an easier way than the one that is given, so the rate may be too low. Its calculated uptake is at least tenfold faster on SiO₂ by all 3 methods. It's over 1 s⁻¹ on both by optB88-vdW."}, "run_times": {"about": "Measured hours of all the calculations that this pair draws on, most of which other records share. A card is a GPU.", "programs": ["dft", "dft", "PET-MAD-S 1.6.0", "simple-dftd3 1.7"], "r²SCAN+rVV10": {"core_hours": 999.36, "card_hours": 0.05}, "rev-vdW-DF2": {"core_hours": 68.34}, "optB88-vdW": {"core_hours": 32.22}, "HSE06-D3(BJ)": {"core_hours": 12.48, "card_hours": 0.01}, "ωB97M-V": {"core_hours": 29.15, "card_hours": 0.02}, "searches, and other runs": {"core_hours": 167.06, "card_hours": 0.07}}}